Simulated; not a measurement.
{"formula": "Al2CTe", "space_group": "I-42d", "property": "spin–orbit splittings at the band edges", "method": {"name": "r²SCAN with spin–orbit coupling", "program": "dft", "known_error": "In our tests on 11 semiconductors with no atom heavier than tellurium, r²SCAN's split-off energies were typically 5% under the measured ones (in Carrier and Wei, arXiv:cond-mat/0403409), while its gaps are usually too narrow, and its spin splittings have had only one test against measurement (Sakano et al., arXiv:1205.3005)."}, "notes": ["The bands, and so the gap, were made self-consistent with spin–orbit coupling, with no atom moved.", "The remaining notes are on the crystal's structure and ground state.", "With spin–orbit coupling a gap in r²SCAN is usually too narrow, so it needn't be nearer the real one than the gap without."], "caution": "The crystal's structure or ground state is in some doubt; see the notes after the results.", "values": {"r²SCAN_gap_without_the_coupling_eV": 1.08, "r²SCAN_gap_with_the_coupling_eV": 0.97, "valence_top_at": "Γ", "conduction_bottom_at": "Γ", "valence_split_off_energy_eV": 0.41, "valence_spin_splitting_meV": 0, "valence_spin_splitting_coefficient_α_eV_Å": "under 0.05", "conduction_spin_splitting_meV": 0, "conduction_spin_splitting_coefficient_α_eV_Å": "under 0.05"}, "structure": {"cell": {"a": 5.453, "c": 10.042}, "sites": [["Al", "8d", 0.1352, 0.25, 0.125], ["C", "4a", 0, 0, 0], ["Te", "4b", 0, 0, 0.5]], "relaxed_in": "r²SCAN", "starting_structure": "a calculated one from the Alexandria database"}, "ground_state": {"method": "r²SCAN", "program": "dft", "energy_above_hull_meV_per_atom": 103, "magnetic_order": "none"}, "notes_on_the_results": {"notes": ["Without the coupling, the valence edge at Γ has three levels within 71 meV. With it, the second pair of levels there lies 72 meV lower than the first, and the third 446 meV lower. That fits one threefold level which the crystal field has split, with a split-off energy of 407 meV, though the levels' orbitals weren't examined.", "Without the coupling, the conduction edge isn't a threefold level that lies clear of the other bands, so it gets no split-off energy.", "Spins at the valence edge: the band's two branches lie within 1 meV of each other. Near Γ they have no splitting that is linear in k, or one with a coefficient under 0.05 eV Å.", "Spins at the conduction edge: the band's two branches lie within 1 meV of each other. Near Γ they have no splitting that is linear in k, or one with a coefficient under 0.05 eV Å.", "The remaining notes are on the crystal's structure and ground state.", "Without spin–orbit coupling, a narrow gap in r²SCAN of a compound of Sb, Te, Hg or Tl can be too wide as well as too narrow."]}, "run_times": {"this_property": ["r²SCAN+SOC single point with band energies (8 atoms, 75 k-points, with a search for the band edges over many further k-points): 11 s on 16 vCPUs (AMD EPYC)."]}}